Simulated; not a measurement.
{"property": "formation energy and charge levels of a defect in a 2D semiconductor or insulator", "host": "monolayer GaS (GaSe type)", "formula": "GaS", "defect": "a vacancy on a site of S", "symbol": "v_S", "series": ["Atoms on a site of S, in monolayer GaS, with what is put in changing", "Monolayers with a vacancy on the site of an anion, with the host changing"], "method": "Plane-wave PAW DFT in our DFT code, on a free-standing monolayer that repeats only in its plane, with no symmetry and no vibrations. r²SCAN+rVV10 made 64 rough relaxations in a cell of 48 sites at one k-point, from different sites, remade bonds, random moves and net spins, and from the lowest neutral shapes among 120 relaxations in the learned potential PET-MAD and in another. r²SCAN+rVV10 relaxed the lowest few at each charge in the main cell of 144 sites at Γ, and HSE06, which has no dispersion here, relaxed the lowest few of those, and each charge's shape at the next. r²SCAN+rVV10 also tried HSE06's lowest. rev-vdW-DF2 relaxed only r²SCAN+rVV10's lowest, or failing that HSE06's. Each of these three functionals has its own lattice, which is held. Forces were brought under 0.025 eV/Å. The charges from −2 to +2 were tried. The screened hybrid is a single point on HSE06's structure. It is r²SCAN with a share of exact exchange that follows the sheet's calculated screening, from 15% at short range to 100% at long range. Spin–orbit coupling is only in the values that name it, which are single points with any moment along the normal. Each listed charge's lowest state in the main cell was tested by our DFT code's search for lower electronic states. A charged cell is corrected to a lone defect by our own form of the dielectric-slab correction (after Komsa and others, Phys. Rev. X 4, 031044), with r²SCAN+rVV10's static polarisabilities and the far atoms' potentials.", "lab_check_and_known_error": "This kind missed its lab check for levels, sites and ionisation energies, and passed it for the type of doping. The levels were measured by tunnelling in Mo and W dichalcogenides on substrates, while these sheets are free, and are themselves uncertain by 0.1 to 0.35 eV. With spin–orbit shifts added, HSE06's one-electron levels missed 21 measured depths by 0.30 eV on average (14% of the gap, against a mark of 10%), mostly by being shallower, and ordered 87% of clearly different pairs rightly. Its charge transition levels missed 12 by 0.29 eV (15%), the screened hybrid's by 0.27 (14%), and both ordered only 55% rightly. HSE06 had the measured type of doping in 24 of 26 cases, and the site, shape or spin in 10 of 14, some of them measured on thicker crystals, and two hosts' ionisation energies missed by 3% on average. Before doubtful measurements were set aside those were 25 of 29, 10 of 15 and, for three hosts, 6%. No formation energy was checked against a measurement. In r²SCAN+rVV10, and mostly in Mo and W dichalcogenides, a cell about twice as large moved formation energies and levels by 0.02 eV on average (under 1% of the mean energy or gap), though a shallow carrier's can move by 0.2. In that functional VASP repeated 49 formation energies to 0.02 eV on average (0.7% of their mean size), and 99 levels to under 0.01 eV (0.3% of the gap). In 59 cases from across this kind, a search with three times the starts found an HSE06 state that was over 0.1 eV lower (4% of a typical gap) at 10 of 195 charges, by up to 0.85 eV, though at none in a Mo or W dichalcogenide.", "definitions": "A defect counts as named while its guests stay near their sites and no other atom leaves its own by most of a bond. Other defects of the same atoms, such as swaps, weren't searched in full. Charge transition levels are thermodynamic, between the lowest shapes and spins found at each charge, and include the weakly screened energy of charging a sheet in vacuum. Of the band gaps, only the screened hybrid's and G₀W₀'s have that energy too, so a level just beyond another method's edge (a negative depth) can be inside a free sheet's gap. The screened hybrid's depths can be a few tenths of an eV too large, as its gap is mostly wider than G₀W₀'s and lacks spin–orbit coupling. A substrate or a dielectric would narrow the gap, and make donors and acceptors shallower. A carrier spreads over the cell if its mean weight on the outer half of the atoms is over 60% of that on all. A charge that is only such a carrier isn't counted, and a method that doesn't hold a charge has no value for its levels. A defect that is positive at mid-gap acts as a donor, and one that is negative as an acceptor, while a neutral one may still be a deep trap. There two charges are given where a level lies within 0.1 eV, and a neutral defect's spread carrier counts as given up. The screening length is 2π times the in-plane polarisability. One-electron levels are Kohn–Sham eigenvalues above that method's valence band, aligned by the far atoms with no charge correction. They're among the ten bands on either side of the last filled one, less those that spread over the cell. Without spin or spin–orbit coupling each holds two electrons. HSE06's solid reservoirs have r²SCAN+rVV10's cells, which are scaled to its own minimum unless they hold layers, chains or molecules. In a limit that is rich in one of the host's elements, the monolayer sets the other's, and no further compound is considered. A method in which the monolayer is unstable against its elements has no such limits. Heights count from the bent sheet, and nearest atoms are in Å from the defect's middle, with z along the normal. Moments are Hirshfeld's. A small v is a vacancy.", "notes": ["In the screened hybrid the charge +2 is stable over less than 0.15 eV, which is within the method's error."], "host_values": {"lattice_constants_Å": {"HSE06": [3.598], "r²SCAN+rVV10": [3.577], "rev-vdW-DF2": [3.61]}, "bonds_in_HSE06_Å": {"Ga–S": [2.33], "Ga–Ga": [2.46]}, "band_gap_eV": {"HSE06": 3.24, "screened hybrid": 4.29, "r²SCAN+rVV10": 2.81, "rev-vdW-DF2": 2.43, "r²SCAN+rVV10 with spin–orbit coupling": 2.8, "G₀W₀ from r²SCAN, on HSE06's structure": 4.25}, "valence_band_from_the_vacuum_eV": {"HSE06": -6.78, "screened hybrid": -7.34, "r²SCAN+rVV10": -6.49, "rev-vdW-DF2": -6.45, "r²SCAN+rVV10 with spin–orbit coupling": -6.49}, "static_screening_length_in_r²SCAN+rVV10_Å": 32.8, "carriers_trapped_by_the_perfect_sheet": {"about": "In the same cells and methods, the sheet with no defect was searched for a pair of holes or of electrons that traps itself, from joined atoms and broken bonds, and in HSE06 for a single carrier, from a few distortions. A positive depth means that they are lower trapped than in the band, and a negative one that the state is metastable. No barrier to trapping was calculated, and none of this was checked against a measurement.", "states": [{"carriers": "two electrons", "structure_in_HSE06": "Of the host's atoms, these have drawn together: Ga–Ga from 4.36 to 2.71 Å. Of the host's atoms, these have drawn apart: Ga–S from 2.33 to 3.26 Å and Ga–S from 2.33 to 3.27 Å.", "transition": "(0/-2)", "below_the_conduction_band_eV": {"HSE06": -0.64, "screened hybrid": -0.13, "r²SCAN+rVV10": -0.77}}, {"carriers": "a hole", "structure_in_HSE06": "No bond is made or broken. The largest moment is 0.12 μB, on Ga.", "transition": "(+1/0)", "above_the_valence_band_eV": {"HSE06": -0.27, "screened hybrid": 0.25}}, {"carriers": "two holes", "structure_in_HSE06": "Of the host's atoms, these have drawn apart: Ga–Ga from 2.46 to 4.32 Å.", "transition": "(+2/0)", "above_the_valence_band_eV": {"HSE06": -0.43, "screened hybrid": 0.01, "r²SCAN+rVV10": -0.83}}]}, "formation_energy_eV_per_formula_unit": {"HSE06": -1.55, "r²SCAN+rVV10": -1.46, "rev-vdW-DF2": -1.28}}, "formation_energy_when_neutral_eV": {"from α-S": {"HSE06": 3.03, "r²SCAN+rVV10": 3.02, "rev-vdW-DF2": 2.63}, "Ga-rich": {"HSE06": 1.48, "r²SCAN+rVV10": 1.56, "rev-vdW-DF2": 1.35}, "S-rich": {"HSE06": 3.03, "r²SCAN+rVV10": 3.02, "rev-vdW-DF2": 2.63}}, "charge_with_the_Fermi_level_at_mid_gap": {"HSE06": "0", "screened hybrid": "0", "r²SCAN+rVV10": "0", "rev-vdW-DF2": "0"}, "charges_stable_within_the_gap": {"HSE06": [1, 0, -1], "screened hybrid": [2, 1, 0, -1, -2]}, "charge_transition_levels": [{"transition": "(+2/+1)", "caution": "Some of these results are doubtful; see the notes after them.", "from_the_vacuum_eV": {"HSE06": -6.78, "screened hybrid": -6.89, "r²SCAN+rVV10": -6.96, "rev-vdW-DF2": -6.99, "r²SCAN+rVV10 with spin–orbit coupling": -6.96}, "above_the_valence_band_eV": {"HSE06": 0.0, "screened hybrid": 0.45, "r²SCAN+rVV10": -0.47, "rev-vdW-DF2": -0.54, "r²SCAN+rVV10 with spin–orbit coupling": -0.47}, "below_the_conduction_band_eV": {"HSE06": 3.24, "screened hybrid": 3.84, "r²SCAN+rVV10": 3.27, "rev-vdW-DF2": 2.97, "r²SCAN+rVV10 with spin–orbit coupling": 3.27}, "notes_on_the_results": {"caution": ["In the screened hybrid the perfect sheet's own level for trapped holes is deeper than this one or within 0.2 eV of it, so in this step the defect holds them little better, if at all."]}}, {"transition": "(+1/0)", "from_the_vacuum_eV": {"HSE06": -6.29, "screened hybrid": -6.33, "r²SCAN+rVV10": -6.37, "rev-vdW-DF2": -6.42, "r²SCAN+rVV10 with spin–orbit coupling": -6.37}, "above_the_valence_band_eV": {"HSE06": 0.48, "screened hybrid": 1.01, "r²SCAN+rVV10": 0.12, "rev-vdW-DF2": 0.03, "r²SCAN+rVV10 with spin–orbit coupling": 0.12}, "below_the_conduction_band_eV": {"HSE06": 2.76, "screened hybrid": 3.28, "r²SCAN+rVV10": 2.68, "rev-vdW-DF2": 2.4, "r²SCAN+rVV10 with spin–orbit coupling": 2.68}}, {"transition": "(0/-1)", "from_the_vacuum_eV": {"HSE06": -4.15, "screened hybrid": -4.25, "r²SCAN+rVV10": -4.21, "rev-vdW-DF2": -4.35, "r²SCAN+rVV10 with spin–orbit coupling": -4.21}, "above_the_valence_band_eV": {"HSE06": 2.63, "screened hybrid": 3.09, "r²SCAN+rVV10": 2.29, "rev-vdW-DF2": 2.1, "r²SCAN+rVV10 with spin–orbit coupling": 2.29}, "below_the_conduction_band_eV": {"HSE06": 0.61, "screened hybrid": 1.2, "r²SCAN+rVV10": 0.52, "rev-vdW-DF2": 0.33, "r²SCAN+rVV10 with spin–orbit coupling": 0.52}}, {"transition": "(-1/-2)", "from_the_vacuum_eV": {"HSE06": -3.42, "screened hybrid": -3.45, "r²SCAN+rVV10": -3.39, "rev-vdW-DF2": -3.63, "r²SCAN+rVV10 with spin–orbit coupling": -3.39}, "above_the_valence_band_eV": {"HSE06": 3.36, "screened hybrid": 3.88, "r²SCAN+rVV10": 3.1, "rev-vdW-DF2": 2.82, "r²SCAN+rVV10 with spin–orbit coupling": 3.1}, "below_the_conduction_band_eV": {"HSE06": -0.12, "screened hybrid": 0.41, "r²SCAN+rVV10": -0.3, "rev-vdW-DF2": -0.39, "r²SCAN+rVV10 with spin–orbit coupling": -0.3}}], "agreement_of_the_methods": "HSE06, r²SCAN+rVV10 and rev-vdW-DF2 agree on the sign of the formation energy from the elements, and span 0.40 eV, or 13% of the largest. HSE06, screened hybrid, r²SCAN+rVV10 and rev-vdW-DF2 agree on its charge at mid-gap. From the vacuum, the 4 functionals' (+2/+1) levels span 0.21 eV, or 6% of HSE06's gap. From the vacuum, the 4 functionals' (+1/0) levels span 0.13 eV, or 4% of HSE06's gap. From the vacuum, the 4 functionals' (0/-1) levels span 0.20 eV, or 6% of HSE06's gap. From the vacuum, the 4 functionals' (-1/-2) levels span 0.24 eV, or 7% of HSE06's gap.", "states": [{"charge": 2, "method": "HSE06", "net_spin_μB": 0, "structure": "A site of S is empty, and around it Ga–Ga is 4.36 Å, against 3.60 Å in the perfect sheet.", "one_electron_levels_in_the_gap_eV": {"HSE06": ["1.60: empty, 75% on Ga, 25% on S", "2.62 (×2): empty, 72% on Ga, 28% on S", "3.10: empty, 55% on Ga, 45% on S"], "r²SCAN+rVV10 with spin–orbit coupling": ["1.04 (×2): empty", "2.13 (×4): empty", "2.65 (×2): empty"]}, "charge_correction_eV": 3.1, "nearest_atoms": ["Ga -2.18 1.26 1.03", "Ga 0.00 -2.52 1.03", "Ga 2.18 1.26 1.03", "S 1.80 3.10 2.29", "S -1.80 3.10 2.29", "S 3.58 0.01 2.29", "S -1.79 -3.11 2.29", "S -3.58 0.00 2.29", "S 1.79 -3.11 2.29"]}, {"charge": 1, "method": "HSE06", "net_spin_μB": 1, "structure": "A site of S is empty, and around it Ga–Ga is 3.67 Å, against 3.60 Å in the perfect sheet.", "largest_moments_μB": ["Ga 0.18", "Ga 0.18", "Ga 0.18"], "one_electron_levels_in_the_gap_eV": {"HSE06": ["0.56: up, filled, 68% on Ga, 32% on S", "2.61 (×2): up, empty, 70% on Ga, 30% on S", "1.44: down, empty, 73% on Ga, 27% on S", "2.95 (×2): down, empty, 69% on Ga, 31% on S"], "r²SCAN+rVV10 with spin–orbit coupling": ["0.29: filled", "0.86: empty", "2.13: empty", "2.16: empty", "2.36: empty", "2.40: empty"]}, "charge_correction_eV": 0.78, "nearest_atoms": ["Ga 1.83 1.05 1.06", "Ga 0.00 -2.11 1.06", "Ga -1.84 1.06 1.06", "S 1.77 3.04 2.23", "S -1.75 -3.05 2.23", "S 3.52 0.01 2.23", "S -3.52 0.01 2.23", "S -1.77 3.05 2.23", "S 1.75 -3.05 2.23"]}, {"charge": 0, "method": "HSE06", "net_spin_μB": 0, "structure": "A site of S is empty, and around it Ga–Ga is 3.08 and 3.10 (×2) Å, against 3.60 Å in the perfect sheet.", "one_electron_levels_in_the_gap_eV": {"HSE06": ["0.00 (×2): filled, 65% on S, 35% on Ga", "0.47: filled, 60% on Ga, 40% on S", "2.76 (×2): empty, 68% on Ga, 32% on S"], "r²SCAN+rVV10 with spin–orbit coupling": ["0.00 (×4): filled", "0.34 (×2): filled", "2.26 (×2): empty", "2.30 (×2): empty"]}, "nearest_atoms": ["Ga 1.54 0.89 1.11", "Ga 0.00 -1.78 1.11", "Ga -1.56 0.90 1.10", "S 1.73 2.99 2.20", "S -1.72 -3.00 2.20", "S 3.46 0.01 2.20", "S -1.74 2.99 2.20", "S 1.72 -3.00 2.20", "S -3.46 0.01 2.20"]}, {"charge": -1, "method": "HSE06", "net_spin_μB": 1, "structure": "A site of S is empty, and around it Ga–Ga is 2.75 (×2) and 3.38 Å, against 3.60 Å in the perfect sheet. Of the host's atoms, these have drawn together: Ga–Ga from 3.60 to 2.74 Å and Ga–Ga from 3.60 to 2.75 Å.", "largest_moments_μB": ["Ga 0.18", "Ga 0.18", "Ga 0.11", "Ga 0.06", "Ga 0.06"], "one_electron_levels_in_the_gap_eV": {"HSE06": ["0.08: up, filled, 65% on S, 35% on Ga", "0.13: up, filled, 64% on S, 36% on Ga", "0.49: up, filled, 55% on Ga, 45% on S", "1.80: up, filled, 67% on Ga, 33% on S", "0.09: down, filled, 65% on S, 35% on Ga", "0.17: down, filled, 64% on S, 36% on Ga", "0.64: down, filled, 60% on Ga, 40% on S", "2.65: down, empty, 68% on Ga, 32% on S"], "r²SCAN+rVV10 with spin–orbit coupling": ["0.09 (×2): filled", "0.15 (×2): filled", "0.44: filled", "0.54: filled", "1.63: filled", "2.22: empty"]}, "charge_correction_eV": 0.77, "nearest_atoms": ["Ga -1.22 0.70 1.19", "Ga -0.19 -1.84 1.15", "Ga 1.50 1.09 1.14", "S 1.66 -2.98 2.20", "S -1.69 2.97 2.24", "S 3.42 0.05 2.20", "S -3.42 -0.02 2.24"]}, {"charge": -2, "method": "HSE06", "net_spin_μB": 0, "structure": "One Ga lies 1.03 Å sideways from a site of Ga, with 3 Ga at 2.48 and 2.52 (×2) Å. From it, that site's other neighbours are 2 S at 2.85 Å. A site of S is empty, and around it Ga–Ga is 3.59 Å, against 3.60 Å in the perfect sheet. Those two sites are 2.34 Å apart.", "Bader_charges_e": ["Ga +0.39"], "one_electron_levels_in_the_gap_eV": {"HSE06": ["0.01: filled, 60% on S, 40% on Ga", "0.23: filled, 65% on S, 35% on Ga", "0.31: filled, 62% on S, 38% on Ga", "0.73: filled, 57% on Ga, 43% on S", "1.81: filled, 68% on Ga, 32% on S"], "r²SCAN+rVV10 with spin–orbit coupling": ["0.00 (×2): filled", "0.23 (×2): filled", "0.31 (×2): filled", "0.68 (×2): filled", "1.74 (×2): filled"]}, "charge_correction_eV": 3.11, "nearest_atoms": ["Ga -0.45 0.26 1.23", "Ga 0.18 -2.18 1.20", "Ga 1.98 0.93 1.19", "S -1.24 2.76 2.34", "S -3.02 -0.31 2.35", "Ga -1.17 0.67 -1.11", "S 2.12 -3.26 2.22", "S 3.88 -0.20 2.22", "Ga -3.01 3.79 1.34", "Ga -4.80 0.71 1.34", "Ga 0.44 3.87 1.29", "Ga -3.14 -2.32 1.30"]}], "run_times": ["r²SCAN+rVV10 single point in our DFT code (48 atoms): 14 s on 4 vCPUs (AMD EPYC).", "r²SCAN+rVV10 rough relaxations of the search, up to eight in turn, in our DFT code, 16 runs (47 atoms): 23 to 811 s each on 4 vCPUs (AMD EPYC, Intel Xeon).", "relaxations with a learned potential, and not DFT (47 atoms): 5 s on one shared H100.", "relaxations with the learned potential PET-MAD, and not DFT (47 atoms): 68 s on 16 vCPUs (Intel Xeon).", "r²SCAN+rVV10 single point in our DFT code, 7 runs (143 to 144 atoms): 38 to 104 s each on 16 vCPUs (AMD EPYC).", "r²SCAN+rVV10 relaxation in our DFT code, 6 runs (143 atoms): 68 to 211 s each on 16 vCPUs (AMD EPYC).", "HSE06 single point in our DFT code (144 atoms): 14 s on one H200.", "HSE06 relaxation in our DFT code, 13 runs (143 atoms): 11 to 24 s each on one H200.", "HSE06 search for a lower electronic state in our DFT code, 5 runs (143 atoms): 29 to 36 s each on one H200.", "r²SCAN+rVV10 search for a lower electronic state in our DFT code, 5 runs (143 atoms): 120 to 252 s each on 16 vCPUs (AMD EPYC).", "screened hybrid single point in our DFT code (144 atoms): 35 s on one H200.", "screened hybrid single point with a search for a lower electronic state in our DFT code, 5 runs (143 atoms): 38 to 101 s each on one H200.", "rev-vdW-DF2 single point in our DFT code (144 atoms): 43 s on 16 vCPUs (AMD EPYC).", "rev-vdW-DF2 relaxation with a search for a lower electronic state in our DFT code, 5 runs (143 atoms): 82 to 217 s each on 16 vCPUs (AMD EPYC).", "r²SCAN+rVV10 spin–orbit single point in our DFT code (144 atoms): 12 s on one H200.", "r²SCAN+rVV10 spin–orbit single point with a search for a lower electronic state in our DFT code, 5 runs (143 atoms): 12 to 34 s each on one H200."]}